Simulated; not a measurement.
{"formula": "Bi12TiO20", "space_group": "I23", "property": "the elastic constants, and the bulk, shear and Young's moduli", "method": {"name": "small strains, starting from the crystal as relaxed in revPBE", "program": "our DFT code", "run_in": "revPBE", "as_run": ["Our DFT code strained the relaxed crystal, in revPBE."], "in_general": "The cell is strained slightly along each independent direction, its atoms are relaxed, and the elastic constants are read from the stresses, in the ground state's own method and magnetic order. The moduli are Hill's means for a dense polycrystal at 0 K. They say how a perfect crystal gives at first, and nothing of when it yields or breaks. Our DFT code, VASP or ABINIT gives the forces and stresses, and our own scripts fit the constants to them. Outside our DFT code they also relax the atoms, and they correct VASP's stress for its cutoff."}, "notes": ["Our DFT code strained the relaxed crystal, in revPBE."], "caution": "Some of these results are doubtful; see the notes after them.", "values": {"bulk_modulus_in_GPa": 39, "shear_modulus_in_GPa": 17, "Young's_modulus_in_GPa": 44}, "structure": {"cell": {"a": 10.482}, "sites": [["Bi", "24f", 0.0177, 0.1794, 0.3175], ["Ti", "2a", 0, 0, 0], ["O", "8c", 0.194, 0.194, 0.194], ["O", "8c", 0.398, 0.398, 0.398], ["O", "24f", 0.0112, 0.3682, 0.742]], "relaxed_in": "revPBE", "starting_structure": "a calculated one from the Materials Project"}, "notes_on_the_results": {"notes": ["Elastic constants in GPa (atoms relaxed under strains of about 1%): C₁₁ = 83.3, C₁₂ = 17.2, C₄₄ = 10.2.", "A polycrystal, by Hill's mean: bulk modulus 39.3 GPa, shear modulus 16.7 GPa, Young's modulus 43.9 GPa, Poisson's ratio 0.31. The crystal is so anisotropic that the mean is only a rough guide, since Reuss's and Voigt's bounds put the shear modulus between 14.1 and 19.3 GPa."]}, "run_times": {"this_calculation": ["Our DFT code, revPBE relaxation in a fixed cell for the elastic constants, 3 runs (33 atoms, 32 k-points): from 6 s (1 step) to 2.9 min (11 steps) on 16 vCPUs, summing to 4.7 min."]}}